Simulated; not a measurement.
{"property": "formation energy and charge levels of a defect in a 2D semiconductor or insulator", "host": "monolayer ZrSe₂ (1T)", "formula": "ZrSe2", "defect": "Ge on a site of Zr", "symbol": "Ge_Zr", "series": ["Atoms on a site of Zr, in monolayer ZrSe₂, with what is put in changing", "Monolayers with Ge on the site of a cation, with the host changing"], "method": "Plane-wave PAW DFT in our DFT code, on a free-standing monolayer that repeats only in its plane, with no symmetry and no vibrations. r²SCAN+rVV10 made 75 rough relaxations in a cell of 36 sites at one k-point, from different sites, remade bonds, random moves and net spins, and from the lowest neutral shapes among 120 relaxations in a learned potential. The search had no starts from the learned potential PET-MAD. In 3,051 other cases its starts gave a neutral form over 0.1 eV (4% of a typical gap) below the other first starts' in 1.0%, and such a form of another defect in 2.4%. That test covered only neutral states. r²SCAN+rVV10 relaxed the lowest few at each charge in the main cell of 108 sites at Γ, and HSE06, which has no dispersion here, relaxed the lowest few of those, and each charge's shape at the next. r²SCAN+rVV10 also tried HSE06's lowest. rev-vdW-DF2 relaxed only r²SCAN+rVV10's lowest, or failing that HSE06's. Each of these three functionals has its own lattice, which is held. Forces were brought under 0.025 eV/Å. The charges from −2 to +2 were tried. The screened hybrid is a single point on HSE06's structure. It is r²SCAN with a share of exact exchange that follows the sheet's calculated screening, from 7% at short range to 100% at long range. Spin–orbit coupling is only in the values that name it, which are single points with any moment along the normal. Each listed charge's lowest state in the main cell was tested by our DFT code's search for lower electronic states. A charged cell is corrected to a lone defect by our own form of the dielectric-slab correction (after Komsa and others, Phys. Rev. X 4, 031044), with r²SCAN+rVV10's static polarisabilities and the far atoms' potentials.", "lab_check_and_known_error": "This kind missed its lab check for levels, sites and ionisation energies, and passed it for the type of doping. The levels were measured by tunnelling in Mo and W dichalcogenides on substrates, while these sheets are free, and are themselves uncertain by 0.1 to 0.35 eV. With spin–orbit shifts added, HSE06's one-electron levels missed 21 measured depths by 0.30 eV on average (14% of the gap, against a mark of 10%), mostly by being shallower, and ordered 87% of clearly different pairs rightly. Its charge transition levels missed 12 by 0.29 eV (15%), the screened hybrid's by 0.27 (14%), and both ordered only 55% rightly. HSE06 had the measured type of doping in 24 of 26 cases, and the site, shape or spin in 10 of 14, some of them measured on thicker crystals, and two hosts' ionisation energies missed by 3% on average. Before doubtful measurements were set aside those were 25 of 29, 10 of 15 and, for three hosts, 6%. No formation energy was checked against a measurement. In r²SCAN+rVV10, and mostly in Mo and W dichalcogenides, a cell about twice as large moved formation energies and levels by 0.02 eV on average (under 1% of the mean energy or gap), though a shallow carrier's can move by 0.2. In that functional VASP repeated 49 formation energies to 0.02 eV on average (0.7% of their mean size), and 99 levels to under 0.01 eV (0.3% of the gap). In 59 cases from across this kind, a search with three times the starts found an HSE06 state that was over 0.1 eV lower (4% of a typical gap) at 10 of 195 charges, by up to 0.85 eV, though at none in a Mo or W dichalcogenide.", "definitions": "A defect counts as named while its guests stay near their sites and no other atom leaves its own by most of a bond. Other defects of the same atoms, such as swaps, weren't searched in full. Charge transition levels are thermodynamic, between the lowest shapes and spins found at each charge, and include the weakly screened energy of charging a sheet in vacuum. Of the band gaps, only the screened hybrid's and G₀W₀'s have that energy too, so a level just beyond another method's edge (a negative depth) can be inside a free sheet's gap. The screened hybrid's depths can be a few tenths of an eV too large, as its gap is mostly wider than G₀W₀'s and lacks spin–orbit coupling. A substrate or a dielectric would narrow the gap, and make donors and acceptors shallower. A carrier spreads over the cell if its mean weight on the outer half of the atoms is over 60% of that on all. A charge that is only such a carrier isn't counted, and a method that doesn't hold a charge has no value for its levels. A defect that is positive at mid-gap acts as a donor, and one that is negative as an acceptor, while a neutral one may still be a deep trap. There two charges are given where a level lies within 0.1 eV, and a neutral defect's spread carrier counts as given up. The screening length is 2π times the in-plane polarisability. One-electron levels are Kohn–Sham eigenvalues above that method's valence band, aligned by the far atoms with no charge correction. They're among the ten bands on either side of the last filled one, less those that spread over the cell. Without spin or spin–orbit coupling each holds two electrons. HSE06's solid reservoirs have r²SCAN+rVV10's cells, which are scaled to its own minimum unless they hold layers, chains or molecules. In a limit that is rich in one of the host's elements, the monolayer sets the other's, and no further compound is considered. A method in which the monolayer is unstable against its elements has no such limits. Heights count from the bent sheet, and nearest atoms are in Å from the defect's middle, with z along the normal. Moments are Hirshfeld's. A small v is a vacancy.", "notes": ["In HSE06 the level to the charge +1 lies well inside the valence band, and isn't listed.", "In the screened hybrid the charge +2 is stable over less than 0.15 eV, which is within the method's error."], "host_values": {"lattice_constants_Å": {"HSE06": [3.792], "r²SCAN+rVV10": [3.793], "rev-vdW-DF2": [3.777]}, "bonds_in_HSE06_Å": {"Zr–Se": [2.69]}, "band_gap_eV": {"HSE06": 1.21, "screened hybrid": 1.82, "r²SCAN+rVV10": 0.84, "rev-vdW-DF2": 0.46, "r²SCAN+rVV10 with spin–orbit coupling": 0.69, "G₀W₀ from r²SCAN, on HSE06's structure": 1.74}, "valence_band_from_the_vacuum_eV": {"HSE06": -6.18, "screened hybrid": -6.5, "r²SCAN+rVV10": -5.99, "rev-vdW-DF2": -5.76, "r²SCAN+rVV10 with spin–orbit coupling": -5.83}, "static_screening_length_in_r²SCAN+rVV10_Å": 169.1, "carriers_trapped_by_the_perfect_sheet": {"about": "In the same cells and methods, the sheet with no defect was searched for a pair of holes or of electrons that traps itself, from joined atoms and broken bonds, and in HSE06 for a single carrier, from a few distortions. A positive depth means that they are lower trapped than in the band, and a negative one that the state is metastable. No barrier to trapping was calculated, and none of this was checked against a measurement.", "states": [{"carriers": "two holes", "structure_in_HSE06": "Of the host's atoms, these have drawn together: Se–Se from 3.79 to 2.39 Å. Of the host's atoms, these have drawn apart: Se–Zr from 2.69 to 3.69 Å (×2). The sheet bends by 0.3 Å across the cell.", "transition": "(+2/0)", "above_the_valence_band_eV": {"HSE06": -0.48, "screened hybrid": -0.25, "r²SCAN+rVV10": -0.73}}]}, "formation_energy_eV_per_formula_unit": {"HSE06": -4.71, "r²SCAN+rVV10": -4.49, "rev-vdW-DF2": -3.9}}, "formation_energy_when_neutral_eV": {"from diamond-structure Ge and hcp Zr": {"HSE06": 4.62, "r²SCAN+rVV10": 4.67, "rev-vdW-DF2": 4.08}, "on the two limits": "They are lower bounds, since a guest's own compounds with the host's elements may form first, which can raise them by several eV.", "Zr-rich, with Ge from diamond-structure Ge": {"HSE06": 4.62, "r²SCAN+rVV10": 4.67, "rev-vdW-DF2": 4.08}, "Se-rich, with Ge from diamond-structure Ge": {"HSE06": -0.08, "r²SCAN+rVV10": 0.18, "rev-vdW-DF2": 0.19}}, "charge_with_the_Fermi_level_at_mid_gap": {"HSE06": "0", "screened hybrid": "0", "r²SCAN+rVV10": "0", "rev-vdW-DF2": "0 or -1"}, "charges_stable_within_the_gap": {"HSE06": [0, -2], "screened hybrid": [2, 0, -2]}, "charge_transition_levels": [{"transition": "(+2/0)", "caution": "Some of these results are doubtful; see the notes after them.", "from_the_vacuum_eV": {"HSE06": -6.29, "screened hybrid": -6.39, "r²SCAN+rVV10": -6.38, "rev-vdW-DF2": -6.32, "r²SCAN+rVV10 with spin–orbit coupling": -6.37}, "above_the_valence_band_eV": {"HSE06": -0.11, "screened hybrid": 0.11, "r²SCAN+rVV10": -0.39, "rev-vdW-DF2": -0.56, "r²SCAN+rVV10 with spin–orbit coupling": -0.54}, "below_the_conduction_band_eV": {"HSE06": 1.32, "screened hybrid": 1.72, "r²SCAN+rVV10": 1.23, "rev-vdW-DF2": 1.01, "r²SCAN+rVV10 with spin–orbit coupling": 1.23}, "notes_on_the_results": {"caution": ["In the screened hybrid the two carriers come together (negative U), as no stable state was found at the charge +1."]}}, {"transition": "(0/-1)", "caution": "Some of these results are doubtful; see the notes after them.", "from_the_vacuum_eV": {"HSE06": -5.27, "screened hybrid": -5.34, "r²SCAN+rVV10": -5.39, "rev-vdW-DF2": -5.59, "r²SCAN+rVV10 with spin–orbit coupling": -5.39}, "above_the_valence_band_eV": {"HSE06": 0.91, "screened hybrid": 1.16, "r²SCAN+rVV10": 0.6, "rev-vdW-DF2": 0.17, "r²SCAN+rVV10 with spin–orbit coupling": 0.45}, "below_the_conduction_band_eV": {"HSE06": 0.3, "screened hybrid": 0.66, "r²SCAN+rVV10": 0.24, "rev-vdW-DF2": 0.29, "r²SCAN+rVV10 with spin–orbit coupling": 0.24}, "notes_on_the_results": {"caution": ["In rev-vdW-DF2 a carrier spreads over the cell, unlike in HSE06. In HSE06 the charge -1 is never the lowest (negative U)."]}}, {"transition": "(-1/-2)", "caution": "Some of these results are doubtful; see the notes after them.", "from_the_vacuum_eV": {"HSE06": -5.4, "screened hybrid": -5.41, "r²SCAN+rVV10": -5.39, "rev-vdW-DF2": -5.35, "r²SCAN+rVV10 with spin–orbit coupling": -5.38}, "above_the_valence_band_eV": {"HSE06": 0.78, "screened hybrid": 1.08, "r²SCAN+rVV10": 0.6, "rev-vdW-DF2": 0.41, "r²SCAN+rVV10 with spin–orbit coupling": 0.45}, "below_the_conduction_band_eV": {"HSE06": 0.43, "screened hybrid": 0.74, "r²SCAN+rVV10": 0.24, "rev-vdW-DF2": 0.05, "r²SCAN+rVV10 with spin–orbit coupling": 0.24}, "notes_on_the_results": {"caution": ["In rev-vdW-DF2 a carrier spreads over the cell, unlike in HSE06. In HSE06 the charge -1 is never the lowest (negative U)."]}}, {"transition": "(0/-2)", "from_the_vacuum_eV": {"HSE06": -5.34, "screened hybrid": -5.38, "r²SCAN+rVV10": -5.39, "rev-vdW-DF2": -5.47, "r²SCAN+rVV10 with spin–orbit coupling": -5.38}, "above_the_valence_band_eV": {"HSE06": 0.84, "screened hybrid": 1.12, "r²SCAN+rVV10": 0.6, "rev-vdW-DF2": 0.29, "r²SCAN+rVV10 with spin–orbit coupling": 0.45}, "below_the_conduction_band_eV": {"HSE06": 0.37, "screened hybrid": 0.7, "r²SCAN+rVV10": 0.24, "rev-vdW-DF2": 0.17, "r²SCAN+rVV10 with spin–orbit coupling": 0.24}}], "agreement_of_the_methods": "HSE06, r²SCAN+rVV10 and rev-vdW-DF2 agree on the sign of the formation energy from the elements, and span 0.59 eV, or 13% of the largest. HSE06, screened hybrid, r²SCAN+rVV10 and rev-vdW-DF2 agree on its charge at mid-gap, though a level lies close to there. From the vacuum, the 4 functionals' (+2/0) levels span 0.10 eV, or 8% of HSE06's gap. From the vacuum, the 4 functionals' (0/-1) levels span 0.32 eV, or 27% of HSE06's gap. From the vacuum, the 4 functionals' (-1/-2) levels span 0.06 eV, or 5% of HSE06's gap. From the vacuum, the 4 functionals' (0/-2) levels span 0.13 eV, or 11% of HSE06's gap.", "states": [{"charge": 2, "method": "HSE06", "net_spin_μB": 0, "structure": "One Ge lies 0.15 Å along the normal and 0.73 Å sideways from a site of Zr, with 4 Se at 2.38 Å and 2 Zr at 3.25 and 3.50 Å. From it, that site's other neighbours are 2 Se at 3.62 and 4.11 Å. Of the host's atoms, these have drawn together: Se–Se from 3.79 to 2.38 Å. Of the host's atoms, these have drawn apart: Se–Zr from 2.69 to 3.34 Å. The sheet bends by 0.4 Å across the cell.", "Bader_charges_e": ["Ge +1.05"], "one_electron_levels_in_the_gap_eV": {"HSE06": ["1.18: empty, 56% on Zr, 39% on Se, 5% on Ge"], "r²SCAN+rVV10 with spin–orbit coupling": ["0.63 (×2): empty"]}, "charge_correction_eV": 1.62, "nearest_atoms": ["Ge 0.00 0.00 -0.14", "Se 0.84 1.86 1.08", "Se 0.88 -1.88 -1.28", "Se -1.37 -0.96 1.54", "Se -1.31 1.11 -1.79", "Se 2.71 -1.06 2.02", "Zr -3.25 0.07 -0.16", "Zr -1.24 -3.27 0.00", "Se 3.63 1.23 -1.62", "Zr -1.22 3.41 -0.18", "Zr 2.69 -3.13 0.52", "Zr 4.54 -0.01 0.63", "Zr 2.77 3.45 -0.08", "Se -3.04 -2.14 -1.66", "Se -3.05 2.26 1.40"], "next_states_found": [{"higher_by_eV": {"HSE06": 0.02}, "net_spin_μB": 0, "structure": "One Ge lies 0.74 Å along the normal and 0.42 Å sideways from a site of Zr, with 4 Se at 2.35 and 2.38 (×3) Å. From it, that site's other neighbours are 2 Se at 3.65 and 4.11 Å. Of the host's atoms, these have drawn together: Se–Se from 3.79 to 2.38 Å. Of the host's atoms, these have drawn apart: Se–Zr from 2.69 to 3.51 Å. The sheet bends by 0.4 Å across the cell."}]}, {"charge": 0, "method": "HSE06", "net_spin_μB": 0, "structure": "One Ge lies 0.80 Å along the normal and 0.33 Å sideways from a site of Zr, with 4 Se at 2.38 (×2) and 2.41 (×2) Å. From it, that site's other neighbours are 2 Se at 3.60 Å. The sheet bends by 0.2 Å across the cell.", "Bader_charges_e": ["Ge +1.09"], "one_electron_levels_in_the_gap_eV": {"HSE06": [], "r²SCAN+rVV10 with spin–orbit coupling": []}, "nearest_atoms": ["Ge 0.00 0.00 0.71", "Se 0.00 -1.41 -1.24", "Se 0.00 2.36 1.18", "Se 2.03 -0.76 1.69", "Se -2.03 -0.76 1.69", "Se 2.11 1.40 -1.84", "Se -2.12 1.40 -1.84", "Zr 1.95 -2.98 0.01", "Zr -1.95 -2.98 0.01", "Zr -1.96 3.51 -0.42", "Zr 1.96 3.51 -0.42", "Zr 3.82 0.40 -0.21", "Zr -3.82 0.40 -0.21", "Se 0.00 -4.02 1.56"], "next_states_found": [{"higher_by_eV": {"HSE06": 0.23}, "net_spin_μB": 0, "structure": "One Ge lies 0.36 Å along the normal and 0.29 Å sideways from a site of Zr, with 5 Se at 2.40, 2.51 (×2) and 2.55 (×2) Å. From it, that site's other neighbours are 1 Se at 3.39 Å. The sheet bends by 0.2 Å across the cell."}, {"higher_by_eV": {"HSE06": 0.31}, "net_spin_μB": 0, "structure": "One Ge lies on a site of Zr, with 6 Se at 2.57 (×4) and 2.58 (×2) Å."}]}, {"charge": -1, "method": "HSE06", "net_spin_μB": 1, "structure": "One Ge lies on a site of Zr, with 6 Se at 2.64 Å.", "largest_moments_μB": ["Ge 0.15", "Zr 0.06", "Zr 0.06", "Zr 0.06", "Zr 0.06", "Zr 0.06", "Zr 0.06"], "Bader_charges_e": ["Ge +1.00"], "one_electron_levels_in_the_gap_eV": {"HSE06": ["0.19: up, filled, 50% on Se, 35% on Zr, 14% on Ge", "0.63: down, empty, 46% on Se, 40% on Zr, 14% on Ge"], "r²SCAN+rVV10 with spin–orbit coupling": ["0.15: empty"]}, "charge_correction_eV": 0.42, "nearest_atoms": ["Ge 0.00 0.00 0.00", "Se 0.00 -2.16 -1.51", "Se 1.87 1.08 -1.52", "Se -1.87 1.08 -1.52", "Se 0.00 2.16 1.52", "Se 1.87 -1.08 1.52", "Se -1.87 -1.08 1.52", "Zr -1.88 3.26 0.00", "Zr 3.77 0.00 0.00", "Zr 1.88 3.26 0.00", "Zr -3.77 0.00 0.00", "Zr 1.88 -3.26 0.00", "Zr -1.88 -3.26 0.00"]}, {"charge": -2, "method": "HSE06", "net_spin_μB": 0, "structure": "One Ge lies on a site of Zr, with 6 Se at 2.74 Å.", "Bader_charges_e": ["Ge +0.84"], "one_electron_levels_in_the_gap_eV": {"HSE06": ["0.08: filled, 52% on Se, 32% on Zr, 16% on Ge"], "r²SCAN+rVV10 with spin–orbit coupling": []}, "charge_correction_eV": 1.66, "nearest_atoms": ["Ge 0.00 0.00 0.00", "Se 0.00 -2.26 -1.54", "Se 0.00 2.27 1.54", "Se 1.96 -1.13 1.55", "Se 1.96 1.13 -1.54", "Se -1.96 1.13 -1.54", "Se -1.96 -1.13 1.54", "Zr 1.87 -3.24 0.00", "Zr -1.88 -3.24 0.00", "Zr -1.88 3.25 0.00", "Zr 3.75 0.00 0.00", "Zr 1.87 3.25 0.00", "Zr -3.75 0.00 0.00"]}], "lowest_neutral_shapes_of_the_search": [{"method": "r²SCAN+rVV10, roughly, in the small cell", "above_the_lowest_eV": 0.0, "net_spin_μB": 0, "structure": "One Ge lies 0.81 Å along the normal and 0.35 Å sideways from a site of Zr, with 4 Se at 2.38 (×2) and 2.42 (×2) Å. From it, that site's other neighbours are 2 Se at 3.55 and 3.58 Å."}, {"method": "r²SCAN+rVV10, roughly, in the small cell", "above_the_lowest_eV": 0.14, "net_spin_μB": 0, "structure": "One Ge lies 0.36 Å along the normal and 0.28 Å sideways from a site of Zr, with 5 Se at 2.41, 2.52 (×2) and 2.58 (×2) Å. From it, that site's other neighbours are 1 Se at 3.33 Å."}, {"method": "r²SCAN+rVV10, roughly, in the small cell", "above_the_lowest_eV": 0.17, "net_spin_μB": 0, "structure": "One Ge lies on a site of Zr, with 6 Se at 2.58 (×4) and 2.62 (×2) Å."}, {"method": "r²SCAN+rVV10, roughly, in the small cell", "above_the_lowest_eV": 0.25, "net_spin_μB": 0, "structure": "One Ge lies 0.61 Å sideways from a site of Zr, with 4 Se at 2.40 (×2) and 2.42 (×2) Å and 1 Zr at 3.33 Å. From it, that site's other neighbours are 2 Se at 3.35 and 3.38 Å."}], "run_times": ["r²SCAN+rVV10 single point in our DFT code (36 atoms): 15 s on 4 vCPUs (AMD EPYC).", "r²SCAN+rVV10 rough relaxations of the search, up to eight in turn, in our DFT code, 15 runs (36 atoms): 50 to 1,114 s each on 4 vCPUs (AMD EPYC 9755).", "relaxations with a learned potential, and not DFT (36 atoms): 3 s on one shared H100.", "r²SCAN+rVV10 single point in our DFT code, 7 runs (108 atoms): 42 to 194 s each on 16 vCPUs (AMD EPYC, AMD EPYC 9755).", "r²SCAN+rVV10 relaxation in our DFT code, 11 runs (108 atoms): 191 to 611 s each on 16 vCPUs (AMD EPYC 9755).", "HSE06 single point in our DFT code (108 atoms): 16 s on one H200.", "HSE06 relaxation in our DFT code, 13 runs (108 atoms): 16 to 33 s each on one H100.", "HSE06 search for a lower electronic state in our DFT code, 6 runs (108 atoms): 41 to 58 s each on one H100.", "r²SCAN+rVV10 search for a lower electronic state in our DFT code, 6 runs (108 atoms): 461 to 555 s each on 16 vCPUs (AMD EPYC 9755).", "screened hybrid single point in our DFT code (108 atoms): 32 s on one H200.", "screened hybrid single point with a search for a lower electronic state in our DFT code, 5 runs (108 atoms): 53 to 112 s each on one H100.", "rev-vdW-DF2 single point in our DFT code (108 atoms): 57 s on 16 vCPUs (AMD EPYC).", "rev-vdW-DF2 relaxation with a search for a lower electronic state in our DFT code, 5 runs (108 atoms): 157 to 965 s each on 16 vCPUs (AMD EPYC 9755, Intel Xeon Platinum 8488C).", "r²SCAN+rVV10 spin–orbit single point in our DFT code (108 atoms): 15 s on one H200.", "r²SCAN+rVV10 spin–orbit single point with a search for a lower electronic state in our DFT code, 5 runs (108 atoms): 22 to 50 s each on one H100."]}